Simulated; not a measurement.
{"formula": "CdAl2Te3Se", "space_group": "P1", "property": "band gap", "method": {"name": "HSE06, without phonons or spin–orbit coupling, but for the values that name the coupling", "program": "dft", "known_error": "In our tests on 150 semiconductors to which it gave 1 to 4 eV, HSE06 missed the measured gap by 0.3 eV on average, and was up to about 1 eV too narrow in ionic ones."}, "notes": ["The change that spin–orbit coupling makes to the gap is from HSE06 made self-consistent with it.", "In our tests on 16 gaps under 4 eV, HSE06 with the coupling was 0.2 eV narrower than measured on average, and it can be 1 eV narrower in an ionic crystal."], "values": {"band_gap_eV": 2.57, "gap_type": "direct", "valence_top_at": "Γ", "conduction_bottom_at": "Γ", "least_direct_gap_eV": 2.57, "band_gap_with_spin_orbit_eV": 2.34, "least_direct_gap_with_spin_orbit_eV": 2.34}, "structure": {"cell": {"a": 6.077, "b": 6.121, "c": 7.141, "alpha": 115.03, "beta": 113.87, "gamma": 91.07}, "sites": [["Cd", "1a", 0, 0, 0], ["Al", "1a", 0.5167, 0.5174, 0.9951], ["Al", "1a", 0.7508, 0.2777, 0.5139], ["Te", "1a", 0.139, 0.1337, 0.7232], ["Te", "1a", 0.3988, 0.8732, 0.2798], ["Te", "1a", 0.8944, 0.4279, 0.2789], ["Se", "1a", 0.6102, 0.6111, 0.736]], "relaxed_in": "r²SCAN+rVV10", "starting_structure": "a calculated one from the Open Quantum Materials Database"}, "ground_state": {"method": "r²SCAN+rVV10", "program": "dft", "energy_above_hull_meV_per_atom": 11, "band_gap_eV": 2.2, "band_gap_with_spin_orbit_eV": 1.99, "magnetic_order": "none"}, "run_times": {"this_property": ["HSE06 single point with band energies (7 atoms, 48 k-points, bands at 7 k-points): 14 s on 16 vCPUs (AMD EPYC).", "HSE06 single point (7 atoms, 3×3×3 k-mesh): 11 s on 16 vCPUs (AMD EPYC).", "HSE06+SOC single point (7 atoms, 3×3×3 k-mesh): 56 s on 16 vCPUs (Intel Xeon).", "Together these used 22 vCPU-minutes."]}}